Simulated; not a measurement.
{"formula": "Mg3MoN3", "space_group": "Cmcm", "property": "refractive index and optical absorption", "method": {"name": "r²SCAN by independent particles, moved to HSE06's gap, without excitons, local fields, phonons or spin–orbit coupling", "program": "dft", "known_error": "We have no test on magnets, and in our tests on 54 other crystals with direct gaps over 1.2 eV, it missed the refractive index measured below the gap by 3% on average."}, "notes": ["In a magnet one shift for all transitions is crude, and those within an ion's own shell, which colour many such crystals, are missing.", "The onsets share the error of HSE06's gap. In our one test on a magnet of a 4d or 5d metal HSE06's gap was about 2 eV wider than the measured one, and in 44 magnetic insulators of 3d metals it missed by 0.7 eV on average.", "Coordinates of k are in the reciprocal axes of the conventional cell.", "The remaining notes are on the crystal's structure and ground state.", "r²SCAN can choose the wrong magnetic order, or give one to a crystal that really has none."], "caution": "Some of these results are doubtful; see the notes after them.", "values": {"refractive_index_at_long_wavelengths": 4.55, "electronic_permittivity": 23.7, "refractive_index_at_589_nm": 2.56, "refractive_index_at_589_nm_by_polarisation": {"along a": 3.04, "along b": 2.75, "along c": 1.89}, "birefringence_at_long_wavelengths": 3.786, "birefringence_at_589_nm": 1.151, "abbe_number": null, "onset_of_direct_absorption_at_1_per_μm_eV": 0.59, "onset_above_band_gap_eV": 0.15, "onset_of_direct_absorption_at_10_per_μm_eV": 0.63, "direct_absorption_at_589_nm_per_μm": 38, "efficiency_of_an_ideal_solar_cell_0.5_μm_thick_by_direct_absorption_percent": 11.1}, "structure": {"cell": {"a": 8.281, "b": 9.067, "c": 4.449}, "sites": [["Mg", "4c", 0, 0.1077, 0.25], ["Mg", "8g", 0.24, 0.3799, 0.25], ["Mo", "4c", 0, 0.6603, 0.25], ["N", "4c", 0, 0.8719, 0.25], ["N", "8g", 0.2275, 0.6198, 0.25]], "relaxed_in": "r²SCAN", "starting_structure": "a guess, made by putting other elements into a known structure and scaling its cell"}, "ground_state": {"method": "r²SCAN", "program": "dft", "energy_above_hull_meV_per_atom": 217, "magnetic_order": "antiferromagnetic"}, "notes_on_the_results": {"notes": ["Every transition is moved up by 0.29 eV, which makes the least direct gap 0.59 eV, as in HSE06. The band gap in HSE06 is 0.44 eV, and without phonons nothing is absorbed between the two.", "The transition across r²SCAN's least direct gap, at a point near k = (0, 0.33, 0.5), is allowed: its Kane energy 2|p|²/m is 3.09 eV, as a mean over polarisations (0.00 along a, 0.00 along b and 9.3 along c).", "Some polarisation reaches 1 per μm at 0.59 eV, and at 0.88 eV all of them do, a spread of 0.29 eV. By axis, it is first reached at 0.88 eV along a, 0.83 eV along b and 0.59 eV along c.", "Up to 8 eV, the mean ε₂, smoothed, has peaks of 34 at 0.7 eV, 19 at 1.5 eV and 8.2 at 4.9 eV.", "Light of 589 nm lies above the direct gap, so the index there is the real part of a complex one, which we haven't tested and which can change fast with the wavelength. The mean index doesn't rise from 656 nm to 486, where it is 2.54 and 2.17, so it has no Abbe number.", "The mean indices, the absorption, its onsets and the efficiency are from n and k averaged over the three principal polarisations, whose permittivities are the eigenvalues of the complex tensor. The electronic permittivity is the mean of those eigenvalues in the static limit, and so needn't be the mean index squared. At 589 nm the three polarisations have indices of 1.89, 2.75 and 3.04, and coefficients 4πk/λ of 78, 31 and 5.2 per μm. Where the polarisations differ much, a real film or powder can be far from their mean, depending on its grains' size and orientation. Strong transitions at lower photon energies push at least one polarisation's ε₁ near or below zero there. Local fields and those transitions' lifetimes would move and weaken that resonance, so the values at this wavelength are only rough.", "Sunlight (AM1.5G) offers 66.8 mA/cm² above the band gap of 0.44 eV, of which a film 500 nm thick on a mirror, with no reflection at its front, absorbs 62.8 by direct transitions. With only the radiative loss of a perfect absorber with that gap, a film's efficiency would be 11.1%.", "HSE06 can hold up moments and open a false gap in a compound of a 4d or 5d metal that is really a metal, as many ruthenates and molybdates are.", "The remaining notes are on the crystal's structure and ground state.", "Calculated moments can open a gap as narrow as this crystal's in one that is really a metal, as r²SCAN's do in TaSe₂, though a real gap may also be wider."]}, "run_times": {"this_property": ["HSE06 single point with band energies, 3 runs (14 atoms, 54 k-points, spin-polarised): from 40 s (bands at 4 k-points) to 52 s (bands at 7 k-points) on 16 vCPUs (AMD EPYC), summing to 2.3 min.", "PBEsol+U single point, 2 runs (14 atoms, 16 k-points, spin-polarised): 8 s each on 4 vCPUs (AMD EPYC).", "PBEsol+U search for the lowest filling of the orbitals (14 atoms, 16 k-points, spin-polarised, light settings): 11 s on 4 vCPUs (AMD EPYC).", "HSE06 single point with band energies (14 atoms, 54 k-points, bands at 4 k-points, spin-polarised): 3.3 min on 16 vCPUs (AMD EPYC).", "r²SCAN single point with independent-particle optics, 2 runs (14 atoms, 216 k-points, spin-polarised): 29 s (1 k-point for the optics, 27 empty bands) and 9.1 min (49 empty bands) on 16 vCPUs (AMD EPYC).", "Together these used 4.1 vCPU-hours."]}}